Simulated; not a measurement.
{"formula": "La3MnInS7", "space_group": "P6_3", "property": "electronic permittivity and Born charges", "method": {"name": "HSE06 perturbation theory, with the ions held, on the structure from r²SCAN, in its magnetic order", "program": "dft", "known_error": "In our tests of HSE06 on 15 magnetic insulators, beside four in which it gave no value or didn't finish, the electronic permittivity was typically 6% from the measured one, and no crystal's mean error was much over 10%, except in two compounds of Eu, whose values were 20 and 51% too high."}, "notes": ["The indices and the reflectance, at normal incidence, hold well below the gap and above the vibrations, and the polarisability is by Clausius and Mossotti's relation. A single permittivity is a mean over directions, and the single index and the reflectance follow from the mean electronic permittivity. The principal indices are listed lowest first, and the birefringence is their spread.", "Tensors have x along a and y in the plane of a and b, and a Born tensor is that of the atom at its site's listed position, with a row for each direction of the field. An element's sites are numbered in the structure's order.", "The structure's stability wasn't tested in HSE06.", "The remaining notes are on the crystal's structure and ground state.", "r²SCAN can choose the wrong magnetic order, or give one to a crystal that really has none."], "caution": "The crystal's structure or ground state is in some doubt; see the notes after the results.", "values": {"electronic_permittivity": 6.23, "refractive_index": 2.5, "principal_refractive_indices": [2.486, 2.486, 2.517], "birefringence": 0.032, "reflectance_below_the_gap": 0.183, "electronic_polarisability_Å3_per_formula_unit": 43.6, "electronic_permittivity_tensor": [[6.18, 0, 0], [0, 6.18, 0], [0, 0, 6.34]], "born_charges_e": [{"site": "La", "mean": 4.24, "tensor": [[3.72, -0.16, 0.31], [-0.06, 5.2, 0.53], [0.22, -0.03, 3.79]]}, {"site": "Mn", "mean": 2.23, "tensor": [[1.91, -0.03, 0], [0.03, 1.91, 0], [0, 0, 2.86]]}, {"site": "In", "mean": 2.8, "tensor": [[2.61, 0.06, 0], [-0.06, 2.61, 0], [0, 0, 3.18]]}, {"site": "S1", "mean": -2.48, "tensor": [[-2.36, -0.03, 0], [0.03, -2.36, 0], [0, 0, -2.72]]}, {"site": "S2", "mean": -2.43, "tensor": [[-2.7, 0.25, 0.31], [0.3, -2.52, -0.14], [0.49, -0.1, -2.08]]}, {"site": "S3", "mean": -2.65, "tensor": [[-2.87, -0.04, 0.12], [-0.18, -2.27, -0.37], [0.07, -0.2, -2.81]]}]}, "structure": {"cell": {"a": 10.237, "c": 6.33}, "sites": [["La", "6c", 0.1473, 0.375, 0], ["Mn", "2a", 0, 0, 0.3006], ["In", "2b", "1/3", "2/3", 0.4268], ["S", "2b", "1/3", "2/3", 0.8064], ["S", "6c", 0.0846, 0.5711, 0.2591], ["S", "6c", 0.095, 0.2321, 0.5672]], "relaxed_in": "r²SCAN", "starting_structure": "a guess, made by putting other elements into another crystal's structure, and relaxing or resizing it with learned potentials"}, "ground_state": {"method": "r²SCAN", "program": "dft", "energy_above_hull_meV_per_atom": 0, "magnetic_order": "antiferromagnetic"}, "notes_on_the_results": {"notes": ["The remaining notes are on the crystal's structure and ground state.", "Without a U, the gap in r²SCAN of a compound with moments on an open d shell can be several times too narrow."]}, "run_times": {"this_property": ["HSE06 single point (24 atoms, 12 k-points, spin-polarised): 73 s on 16 vCPUs (Intel Xeon).", "HSE06 DFPT permittivity and Born charges with their ground state (24 atoms, 12 k-points, further k-points of its own for the field's response, spin-polarised): 14 min on 32 vCPUs (Intel Xeon).", "Together these used 7.7 vCPU-hours."]}}